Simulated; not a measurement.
{"formula": "Ti6Co7Al16", "space_group": "Fm-3m", "property": "surface energy and work function", "of": {"face": "(1 0 0)", "termination": "half a plane of Co, with Ti at 0.69 Å beneath it as cut"}, "method": {"name": "r²SCAN on a slab", "program": "dft", "known_error": "In our r²SCAN tests on four faces of Fe and Ni, work functions were 0.25 to 1.0 eV too low, and Fe's mean surface energy matched measurement; other magnets' are untested."}, "notes": ["The surface stress is rough: in our test on one face of a metal, it went from 0.8 to 1.9 N/m with the mesh and the thickness.", "The moments are sizes, for each element's outermost atoms, however deep those lie. Each is within a sphere whose radius is about 0.4 of its atom's shortest bond, so a change in that bond at the face changes the value by that alone.", "The cut leaves half of one plane on each side, and a face that ends in a whole plane can have very different values.", "The cut breaks 23.4 Al–Al (2.66 to 2.91 Å), 23.4 Co–Al (2.39 to 2.58 Å), 11.7 Ti–Al (2.97 Å) and 11.7 Ti–Co (3.00 Å) bonds per nm², for the two new faces together.", "The slab is bare and stoichiometric. A learned potential (PET-OMat) chose its cut and starting positions, from which r²SCAN relaxed it. A reconstruction may have been missed, and no other thickness was tried.", "The remaining notes are on the crystal's structure and ground state.", "r²SCAN puts the magnetic metals Cr, Fe and Co too low in energy beside many of their compounds, so one that has been made can seem unstable, most of all where that element is among its competing phases."], "caution": "Some of these results are doubtful; see the notes after them.", "structure": {"cell": {"a": 11.686}, "sites": [["Ti", "24e", 0.3094, 0, 0], ["Co", "4a", 0, 0, 0], ["Co", "24d", 0, 0.25, 0.25], ["Al", "32f", 0.1186, 0.1186, 0.1186], ["Al", "32f", 0.338, 0.338, 0.338]], "relaxed_in": "r²SCAN", "starting_structure": "a calculated one from the Materials Project", "slab": {"atoms": 58, "thickness_A": 11.7, "surface_cell": {"a": 8.26, "b": 8.26, "gamma": 90.0}}}, "values": {"surface_energy_J_per_m2": 2.19, "work_function_eV": 4.36, "tensile_surface_stress_averaged_over_directions_N_per_m": -0.1, "outer_atoms_move_out_from_slab_middle_A": {"Co": -0.41}, "moment_within_spheres_of_topmost_atoms_μB": {"Ti": 0.99, "Co": 1.26}, "their_moment_within_spheres_in_the_crystal_μB": {"Ti": 0.31, "Co": 0.25}}, "ground_state": {"method": "r²SCAN", "program": "dft", "energy_above_hull_meV_per_atom": 23, "magnetic_order": "ferrimagnetic"}, "notes_on_the_results": {"notes": ["The slab was started in the crystal's magnetic order, and no other was tried, but the spins of some Ti atoms near a face turned over.", "Another cut of this face gives 2.19 J/m², as the mean of its two sides.", "The remaining notes are on the crystal's structure and ground state.", "DFT often gives a metal weak moments that the real one lacks, so this one's may not be real."]}, "run_times": {"this_property": ["The learned potential PET-OMat, first guess at the structure, which DFT may not use (29 atoms): 8 s on 4 vCPUs (AMD EPYC).", "The learned potential PET-OMat, screening and relaxations of candidate slabs, 4 runs: from 58 s (at most 96 atoms, 1 face) to 2.8 min (at most 169 atoms, 3 faces) on 16 vCPUs, summing to 6.5 min.", "r²SCAN relaxation in a fixed cell, 4 runs (spin-polarised, cell with vacuum): from 89 s (58 atoms, 25 k-points, 5 steps) to 6.6 min (87 atoms, 20 k-points, 7 steps) on 16 vCPUs (AMD EPYC), summing to 14 min.", "r²SCAN single point, 7 runs (spin-polarised): from 87 s (58 atoms, 49 k-points, cell with vacuum) to 4.2 min (87 atoms, 35 k-points, cell with vacuum) on 16 vCPUs (AMD EPYC), summing to 17 min.", "Together these used 10 vCPU-hours.", "These runs were for 4 cuts of its faces together."]}}